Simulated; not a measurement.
{"formula": "Y2Mg3Ag4", "space_group": "P-3m1", "property": "electric field gradients and quadrupole couplings", "method": {"name": "r²SCAN", "program": "dft", "known_error": "In our tests on 74 crystals, 83 quadrupole couplings of various elements lay typically 10% from the measured ones, and within 25% four times in five, though small ones can be far off."}, "notes": ["The gradients are for atoms at rest. Vzz is the tensor's principal value of largest size. A coupling is the size of eQVzz/h, for the isotope's tabulated quadrupole moment Q (Stone, IAEA, INDC(NDS)-0833, 2021). A site's number counts its element's sites in the structure's order."], "caution": "Some of these results are doubtful; see the notes after them.", "values": {"sites": {"Y": {"Vzz_1e21_V_per_m2": 1.11, "asymmetry": 0.0}, "Mg1": {"Vzz_1e21_V_per_m2": 1.01, "asymmetry": 0.0, "Vzz_axis": "along c", "isotope": "25Mg", "quadrupole_coupling_size_MHz": 4.87, "highest_NQR_line_MHz": 1.46}, "Mg2": {"Vzz_1e21_V_per_m2": 0.25, "asymmetry": 0.0, "Vzz_axis": "along c (towards a neighbouring Ag)", "isotope": "25Mg", "quadrupole_coupling_size_MHz": 1.19, "highest_NQR_line_MHz": 0.356}, "Ag1": {"Vzz_1e21_V_per_m2": -1.17, "asymmetry": 0.0}, "Ag2": {"Vzz_1e21_V_per_m2": 0.38, "asymmetry": 0.0}}}, "structure": {"cell": {"a": 4.871, "c": 9.362}, "sites": [["Y", "2d", "1/3", "2/3", 0.2177], ["Mg", "1a", 0, 0, 0], ["Mg", "2d", "1/3", "2/3", 0.5783], ["Ag", "2c", 0, 0, 0.3546], ["Ag", "2d", "1/3", "2/3", 0.9015]], "relaxed_in": "r²SCAN", "starting_structure": "a calculated one from the Alexandria database"}, "ground_state": {"method": "r²SCAN", "program": "dft", "energy_above_hull_meV_per_atom": 36, "magnetic_order": "none"}, "notes_on_the_results": {"notes": ["At Y, Ag1 and Ag2, a coarser mesh of k-points may change the gradient by up to a quarter, or by 0.04 × 10²¹ V/m² where it is small."]}, "run_times": {"this_property": ["r²SCAN single point with electric field gradients, 2 runs (9 atoms): 10 s (1,125 k-points) and 17 s (2,601 k-points) on 16 vCPUs (AMD EPYC)."]}}